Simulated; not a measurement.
{"formula": "BaLaMgNbO6", "space_group": "F-43m", "property": "spin–orbit splittings at the band edges", "method": {"name": "r²SCAN with spin–orbit coupling", "program": "dft", "known_error": "In our tests on 11 semiconductors with no atom heavier than tellurium, r²SCAN's split-off energies were typically 5% under the measured ones (in Carrier and Wei, arXiv:cond-mat/0403409), while its gaps are usually too narrow, and its spin splittings have had only one test against measurement (Sakano et al., arXiv:1205.3005)."}, "notes": ["The bands, and so the gap, were made self-consistent with spin–orbit coupling, with no atom moved.", "The remaining notes are on the crystal's structure and ground state.", "In a wide-gap oxide of Ti, V, Nb, Ta, Mo or W, the gap in r²SCAN is typically 0 to 15% below the measured edge of absorption, by our tests."], "values": {"r²SCAN_gap_without_the_coupling_eV": 3.51, "r²SCAN_gap_with_the_coupling_eV": 3.5, "valence_top_at": "Γ", "conduction_bottom_at": "X", "valence_spin_splitting_meV": 0, "conduction_spin_splitting_meV": 0, "conduction_spin_splitting_coefficient_α_eV_Å": 0.06}, "structure": {"cell": {"a": 8.046}, "sites": [["Ba", "4a", 0, 0, 0], ["La", "4b", 0.5, 0.5, 0.5], ["Mg", "4c", 0.25, 0.25, 0.25], ["Nb", "4d", 0.75, 0.75, 0.75], ["O", "24g", 0.5042, 0.25, 0.25]], "relaxed_in": "r²SCAN", "starting_structure": "a calculated one from the Alexandria database"}, "ground_state": {"method": "r²SCAN", "program": "dft", "energy_above_hull_meV_per_atom": 61, "magnetic_order": "none"}, "notes_on_the_results": {"notes": ["Without the coupling, the valence edge at Γ is a threefold level. With it, the second pair of levels there lies under 1 meV lower than the first, and the third 18 meV lower. The closest fit to one threefold level has a split-off energy of 18 meV. That doesn't count as a value, since without the coupling another level lies only 181 meV beyond it, and may be among those pairs.", "Without the coupling, the conduction edge isn't a threefold level that lies clear of the other bands, so it gets no split-off energy.", "Spins at the valence edge: the band's two branches lie within 1 meV of each other. At Γ the level is fourfold, or nearly, so no one linear coefficient describes it.", "Spins at the conduction edge: the band's two branches lie within 1 meV of each other. Near X they part by 2αk, with a linear coefficient α of 0.06 eV Å across [1 0 0] and next to nothing along it. The spins turn the opposite way to k as k goes round the point, in Dresselhaus's pattern. Their component along any one axis makes up at most 50% of their squared length, with each direction of k weighted by its splitting squared. The points that are equivalent to it, or nearly, have other axes, and over them all the share is 33%. Rashba's pattern makes up 0% of the spins' squared length, with the same weights."]}, "run_times": {"this_property": ["r²SCAN+SOC single point with band energies (10 atoms, 4×4×4 k-mesh, with a search for the band edges over many further k-points): 10 s on 16 vCPUs (AMD EPYC)."]}}